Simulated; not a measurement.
{"formula": "Sc5Ga2Sn2", "space_group": "Cmce", "property": "orbital make-up of the electronic states", "method": {"name": "r²SCAN, with Löwdin's projections of the states", "program": "our DFT code", "known_error": "In our tests on 61 crystals, our DFT code and VASP agreed within 0.05 eV on a centre and 1 point on a share nine times in ten, but another choice of orbitals often changes a share by 10 to 60% of itself, and typically moves a centre by 0.1 eV, or by 0.3 for an early metal's d and 0.7 for a metal's p."}, "notes": ["Our DFT code projects the states on free atoms' orbitals, made orthogonal by Löwdin's method, and our own script averages over energy, so counts and shares are approximate.", "A shell's centre is the mean energy of the middle 80% of its filled states, over all its element's atoms, and its marks are the means around their 10% and 90% points. Its count includes its share of the bonds, so a formally empty shell has one too.", "Energies are from the Fermi level, and states are counted down to −17 eV. A shell may have gaps between its marks, so its centre is a mean and needn't be a level. Weight in a distant band can pull a mark far out, and the centre too.", "Densities of states are of both spins, and are converged to about 5%, except beside narrow peaks and in dips. Those at the Fermi level are averaged over about 0.1 eV, so beside a steep edge they take in its tail.", "The rest of the states lies in shells that aren't named, such as most elements' outer s, or in no orbital, as between the atoms. Most metals' empty p shells aren't projected on, so their neighbours' counts and shares take in part of that weight.", "The d shell of Sc is wide enough to take in part of the neighbours' states, so its weight in the filled states and at the Fermi level can be too high.", "These states are calculated without spin–orbit coupling, which would split Sn 5p."], "structure": {"cell": {"a": 14.505, "b": 7.481, "c": 7.355}, "sites": [["Sc", "4a", 0, 0, 0], ["Sc", "16g", 0.1301, 0.175, 0.3256], ["Ga", "8f", 0, 0.123, 0.624], ["Sn", "8d", 0.212, 0, 0]], "relaxed_in": "r²SCAN", "starting_structure": "a calculated one from the Alexandria database"}, "values": {"filled_shells": {"Sc 3d": {"electrons_per_atom": 1.8, "centre_eV": -1.43, "lower_mark_eV": -5.0, "upper_mark_eV": -0.3}, "Ga 4s": {"electrons_per_atom": 1.2, "centre_eV": -6.36, "lower_mark_eV": -7.9, "upper_mark_eV": -3.8}, "Ga 4p": {"electrons_per_atom": 2.8, "centre_eV": -1.85, "lower_mark_eV": -5.0, "upper_mark_eV": -0.6}, "Sn 5s": {"electrons_per_atom": 1.5, "centre_eV": -7.35, "lower_mark_eV": -8.4, "upper_mark_eV": -4.8}, "Sn 5p": {"electrons_per_atom": 3.2, "centre_eV": -2.01, "lower_mark_eV": -3.8, "upper_mark_eV": -0.5}}, "states_at_the_fermi_level_per_eV_per_atom": 0.5, "mean_states_per_eV_per_atom_in_ranges_from_the_fermi_level": {"−1.5 to 0 eV": 0.82, "−0.3 to 0 eV": 0.57, "0 to 0.3 eV": 0.54, "0 to 1.5 eV": 0.74}, "shares_at_the_fermi_level_percent": {"Sc 3d": 66, "Sn 5p": 20, "Ga 4p": 9, "Sn 5s": 1, "the rest": 4}, "states_at_the_fermi_level_per_eV_per_atom_of_its_element": {"Sc 3d": 0.6, "Ga 4s": 0.01, "Ga 4p": 0.21, "Sn 5s": 0.013, "Sn 5p": 0.46}}, "ground_state": {"method": "r²SCAN", "program": "our DFT code", "energy_above_hull_meV_per_atom": 38, "magnetic_order": "none"}, "notes_on_the_results": {"notes": ["Within 1.5 eV of the Fermi level the density of states, per eV and atom and averaged over about 0.1 eV, is highest (1.12) at +0.70 eV. It stays above half of that from +0.23 to +1.18 eV. Within 1.5 eV of the Fermi level it is lowest (0.44) at +0.10 eV."]}, "run_times": {"this_property": ["Our DFT code, r²SCAN single point with density of states (18 atoms, 180 k-points, 900-point k-mesh for the density of states): 86 s on 16 vCPUs (Intel Xeon)."]}}